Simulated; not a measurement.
{"property": "capture of carriers at a defect's level", "host": "α-quartz SiO₂", "formula": "SiO2", "space_group": "P3_221", "defect": "Mg on a site of Si next to an interstitial Na", "symbol": "Mg_Si–Na_i", "level": "(+2/+1)", "series": ["Capture at the levels of Mg_Si–Na_i in α-quartz SiO₂", "Capture at the (+2/+1) level of Mg_Si in α-quartz SiO₂, alone and with a neighbouring defect", "Capture at the (+2/+1) level of Na_i in α-quartz SiO₂, alone and with a neighbouring defect"], "method": "Every value is calculated by DFT, and not measured, in our plane-wave PAW DFT code. Each is under its method's name: the screened hybrid HSE06; DD-r²SCAN, which is r²SCAN with a share of 1/ε∞ = 0.417 of unscreened exact exchange; the middle-range hybrid HISS; or plain r²SCAN, whose gap is too narrow. The cell has 144 sites, on r²SCAN's lattice, with one mean-value k-point and smooth cutoffs centred on 510 eV (HSE06 and HISS) and 540 eV (DD-r²SCAN and r²SCAN). Each charge's start came from a search of many sites, shapes and spins in r²SCAN and HSE06, on an earlier build. HSE06 relaxed those starts. To find two states that a downhill path joins, one charge's structure is then given the other charge and relaxed. Each method relaxed both states at those spins, and followed each along the line through the minima, with closed shells kept unpolarised. Lower electronic states were searched for at both minima's structures, and not at the other points. The points take a looser SCF tolerance than the default, which moved a test's energy by under 0.2 meV. Where the carrier leaves its orbital on the defect, the difference of the two curves is extended as a straight line. Levels have Kumagai and Oba's correction (Phys. Rev. B 89, 195205), and count from that method's own band edges. The ions beyond the cell are added, as a second vibration that a point charge displaces, to the relaxation energies, Huang–Rhys factors, light, barriers and cross-sections. Cross-sections follow Alkauskas, Yan and Van de Walle (Phys. Rev. B 90, 075202), on each method's anharmonic curves. All take HSE06's electron–phonon coupling with the bands within 26 meV of the edge, uncorrected for the cell's charge, and a point charge's Sommerfeld factor at HSE06's harmonic mean mass. That analysis is by our own code. There is no spin–orbit coupling, dispersion term, vibrational entropy or narrowing of the gap by vibrations.", "lab_check": {"result": "This kind missed most of the marks that were set before it was compared with measurements. Only its levels passed. The figures are HSE06's, mostly for Si, Ge and GaN, and no gate oxide or silicon nitride was checked.", "levels": "Passed in HSE06 and DD-r²SCAN, and missed in the other two. 55 of 57 were found, and missed by 0.13 eV on average (10% of the gap), and by up to 0.67. DD-r²SCAN's missed by 0.13, HISS's by 0.18 and r²SCAN's by 0.28. Differences within a host missed by 0.14 eV, which is 90% of their mean size, though those over 0.2 eV had the right sign in 93% of pairs. The only three in oxides (Ga₂O₃ and ZnO) were all about 0.4 eV too shallow (34 to 71% of their depth). HSE06's gaps of GaN and AlN are 8% too narrow, and the other hybrids' 5 to 16% too wide. Oxides' gaps may be further off.", "relaxation_energies": "Missed. 20 were too large by 0.17 eV on average (53% of the measured mean), as an offset and not a factor, and the other hybrids' were larger still. In GaN about 0.07 eV of that comes from how the measured ones are defined. Changes within a host were good to 28%, and those over 0.1 eV had the right sign in 96% of pairs. Ten phonon energies were 37% too low, largely as they leave out the ions beyond the cell.", "light": "Missed. All 16 energies were too low, by 0.45 eV on average (17%; DD-r²SCAN's missed by 12% and HISS's by 11%) and by up to 1.3 in ZnO, though changes over 0.2 eV within a host all had the right sign. Ten widths in GaN were within 11% on average, but their order was unreliable.", "cross_sections": "Missed badly. 30 of 44 got a value. The 16 that release under three times their relaxation energy were off by a median factor of 10, and by up to 10⁵. The other 14 were off by a median factor of about 6,000, and by up to 10¹⁰ or more, nearly all too low, as were all 7 at attractive centres.", "barriers": "Missed. The cross-sections' own had a value for only 11, which missed by 0.02 eV on average, or as much as their size. Of the 16 classical barriers on the curves, 8 were under 0.1 eV, and the rest were 0.12 to 2.3 eV. So a high barrier or a small cross-section here doesn't show that the real capture is slow."}, "known_error": "A random sample, of 69 levels of 25 defects, was repeated in HSE06 in a cell about twice as large, at one k-point. In gaps over 2 eV the levels moved by 0.3% of the gap on average, the relaxation energies by 1.5% of their mean and the barriers by 5% of theirs. In narrower gaps those were 1.3%, 7% and 27%, the last mostly in a few cases. Cross-sections typically moved under twofold, but at worst by over 10⁵ (in Ge). By the later, fuller set of those repeats, about one in nine distances between the minima, and one in seven Huang–Rhys factors, moved by 10% or more. Searching 26 crossings in all coordinates changed their barriers by about 20% of their mean, and lowered 5 by over 0.1 eV. In a small cell, VASP's HSE06 repeated 172 sums of the two relaxation energies to 0.3% of their mean in the wider gaps, and to 0.5% in the narrower. In one more it ended in another electronic state, and was 55% higher. A barrier that rests on an extended curve is rough. Searching 61 defects again, with three times the random moves, found a lower state at 7 of their 183 stable charges (4%).", "definitions": "Q is the mass-weighted distance along the straight line from the higher charge's minimum (x = 0) to the lower's (x = 1). A charge's relaxation energy is its energy at the other's structure above its own minimum. Its phonon energy is from the cell's curvature along Q about that minimum, and its Huang–Rhys factor counts the phonons in its relaxation. A barrier on the curves is the least classical energy at which the two states meet, with the carrier at its band's edge. Tunnelling or a crossing off the line can make a real activation energy far lower, and a repulsive centre's field adds to it. Marcus's is (released − λ)²/4λ, for the mean relaxation energy λ, where the two are within twofold. A capture is inverted if it releases more than the final charge's relaxation energy. Light's energies are vertical ones, between the level and that band's edge. They're given where they lie in the gap and both charges keep the carrier on the defect, and don't show that it glows. A width is at half height, for a Gaussian. It takes one vibration along the line for all those in the cell, and so is narrower than they would give wherever soft and stiff ones both take part. A cross-section is for direct capture by many phonons alone, into one final structure, and is the coefficient over √(3kT/m), with the density-of-states mass. It leaves out capture through excited or hydrogen-like states, other vibrations, Auger capture and light, so a real one can be far larger. The carrier is taken to be in its band, though many oxides trap holes by themselves. A host's atom between the sites, with an empty site beside it, has sometimes just swung aside by about 1 Å, with its bonds whole. A small v is a vacancy.", "notes_with_values_in_HSE06_unless_they_name_another_method": ["Some of these results are doubtful; see the notes after them."], "band_gap_eV": {"HSE06": 7.82, "DD-r²SCAN": 10.58, "HISS": 8.97, "r²SCAN": 6.61}, "level_above_valence_band_eV": {"HSE06": 0.38, "DD-r²SCAN": 2.09, "HISS": 0.97, "r²SCAN": -0.24}, "distance_between_the_minima_u½Å": {"HSE06": 4.76, "DD-r²SCAN": 7.09, "HISS": 6.83, "r²SCAN": 3.77}, "longest_move_of_an_atom_Å": {"HSE06": 0.46, "DD-r²SCAN": 1.15, "HISS": 1.08, "r²SCAN": 0.3}, "part_of_each_relaxation_energy_from_ions_beyond_the_cell_eV": 0.33, "states": [{"charge": 2, "net_spin_μB": 1, "structure_in_HSE06": "One Mg lies between the sites, with 6 O at 1.94 to 2.52 Å. One Na lies between the sites, with 6 O at 2.24 to 2.79 Å. A 4-fold site of Si is empty, 1.72 Å from the Mg and 1.98 Å from the Na. Those two atoms are 3.54 Å apart. Of the host's other atoms, these have drawn together: O–O from 2.65 to 1.44 Å.", "relaxation_is_a_rough_one_from_an_extended_curve_in": "HSE06 and r²SCAN", "relaxation_energy_eV": {"HSE06": 1.23, "DD-r²SCAN": 1.77, "HISS": 1.59, "r²SCAN": 0.97}, "phonon_energy_meV": {"HSE06": 19, "DD-r²SCAN": 20, "HISS": 19, "r²SCAN": 20}, "Huang_Rhys_factor": {"HSE06": 49.0, "DD-r²SCAN": 75.0, "HISS": 69.0, "r²SCAN": 34.0}}, {"charge": 1, "net_spin_μB": 0, "structure_in_HSE06": "One Mg lies between the sites, with 4 O at 1.86 to 2.16 Å. One Na lies between the sites, with 7 O at 2.28 to 2.81 Å and 1 Si at 2.88 Å. A 4-fold site of Si is empty, 1.50 Å from the Mg and 1.83 Å from the Na. Those two atoms are 2.99 Å apart. Of the host's other atoms, these have drawn together: O–O from 2.65 to 1.44 Å.", "relaxation_energy_eV": {"HSE06": 1.67, "DD-r²SCAN": 2.08, "HISS": 2.05, "r²SCAN": 1.32}, "phonon_energy_meV": {"HSE06": 23, "DD-r²SCAN": 23, "HISS": 23, "r²SCAN": 24}, "Huang_Rhys_factor": {"HSE06": 60.0, "DD-r²SCAN": 78.0, "HISS": 77.0, "r²SCAN": 43.0}}], "electron_capture": {"reaction": "Mg_Si–Na_i(+2) + e⁻ → Mg_Si–Na_i(+1)", "centre": "attractive", "energy_released_eV": {"HSE06": 7.44, "DD-r²SCAN": 8.49, "HISS": 8.0, "r²SCAN": 6.85}, "barrier_on_the_curves_eV": {"HSE06": "over 2.5", "DD-r²SCAN": "over 2.5", "HISS": "over 2.5", "r²SCAN": "over 2.5"}, "Marcus's_barrier_eV": {"HSE06": "over 2.5", "DD-r²SCAN": "over 2.5", "HISS": "over 2.5", "r²SCAN": "over 2.5"}, "emitted_light_eV": {"HSE06": 5.77, "DD-r²SCAN": 6.41, "HISS": 5.96, "r²SCAN": 5.53}, "its_width_at_0_K_eV": {"HSE06": 0.64, "DD-r²SCAN": 0.58, "HISS": 0.58, "r²SCAN": 0.62}, "absorbed_light_that_frees_the_carrier_eV": {"DD-r²SCAN": 10.27}, "doubts_on_the_cross_section": "In HSE06 the capture releases over three times its relaxation energy, where one vibration gives far too little, and other routes usually take over. An attractive centre often captures much faster through its hydrogen-like states.", "direct_multiphonon_cross_section_at_300_K_cm²": {"HSE06": "under 1e-24", "r²SCAN": "under 1e-24"}, "in_HSE06": {"coupling_eV_per_u½Å": 0.015, "coupling_taken_at": "Mg_Si–Na_i(+2)", "Sommerfeld_factor_at_300_K": 51.0}}, "hole_capture": {"reaction": "Mg_Si–Na_i(+1) + h⁺ → Mg_Si–Na_i(+2)", "centre": "repulsive", "energy_released_eV": {"HSE06": 0.38, "DD-r²SCAN": 2.09, "HISS": 0.97, "r²SCAN": -0.24}, "barrier_rests_on_an_extended_curve_in": "DD-r²SCAN", "barrier_on_the_curves_eV": {"HSE06": 0.18, "DD-r²SCAN": 0.02, "HISS": 0.1, "r²SCAN": 0.41}, "Marcus's_barrier_eV": {"HSE06": 0.2, "DD-r²SCAN": 0.0, "HISS": 0.1, "r²SCAN": 0.42}, "emitted_light_eV": {"DD-r²SCAN": 0.32}, "absorbed_light_that_frees_the_carrier_eV": {"HSE06": 2.05, "DD-r²SCAN": 4.17, "HISS": 3.02, "r²SCAN": 1.08}, "doubts_on_the_cross_section": "A point charge overstates the repulsion of so heavy or weakly screened a carrier.", "direct_multiphonon_cross_section_at_300_K_cm²": {"HSE06": "under 1e-24", "r²SCAN": "under 1e-24"}, "in_HSE06": {"coupling_eV_per_u½Å": 0.01, "coupling_taken_at": "Mg_Si–Na_i(+2)", "Sommerfeld_factor_at_300_K": 4.2e-10}}, "agreement_between_methods": {"the_level_lies": {"in the gap's lower half": "HSE06, DD-r²SCAN and HISS", "outside the gap": "r²SCAN"}, "the_lower_barrier_on_the_curves_is": {"the hole's": "HSE06, DD-r²SCAN, HISS and r²SCAN"}, "the_electron's_capture_is": {"inverted": "HSE06, DD-r²SCAN, HISS and r²SCAN"}, "the_hole's_capture_is": {"not inverted": "HSE06, HISS and r²SCAN", "inverted": "DD-r²SCAN"}, "range_of_λ_among_the_hybrids_as_percent_of_its_mean": 27}, "atoms_in_HSE06": {"orbital_that_takes_the_carrier": "By Löwdin's projections at x = 0.5 and one k-point, which can make like atoms differ, it has 54% on O4 (mostly p), 28% on O2 (mostly p) and 7% on O10 (mostly p), and 2% on the half of the atoms that is furthest from the defect.", "bonds_and_near_distances_that_change_most_Å_from_+2_to_+1": ["O4–Na1 2.790 → 2.362", "O2–O4 2.52 → 2.88", "O7–Mg1 2.520 → 2.839", "O5–Mg1 2.303 → 2.617", "O8–Na1 2.720 → 2.445", "O9–Na1 3.048 → 2.806", "O6–Na1 2.375 → 2.559"], "columns": "atom | place at x = 0, in Å from the defect's middle | move to x = 1, in Å | moments at x = 0 and 1, in μB | Bader charges likewise", "nearest_atoms": ["Mg1 | 0.73 1.29 0.89 | -0.28 -0.14 -0.11 | 0.01 0.00 | 1.78 1.77", "Na1 | -1.08 -1.25 -0.76 | -0.08 0.45 -0.04 | 0.00 0.00 | 0.90 0.89", "O1 | 1.15 -1.18 -0.63 | -0.08 -0.01 0.03 | 0.00 0.00 | -0.81 -0.82", "O2 | -0.63 -0.06 1.17 | 0.03 -0.23 0.26 | 0.25 0.00 | -1.45 -1.65", "O3 | 1.97 -0.23 0.09 | -0.06 0.01 -0.01 | 0.00 0.00 | -0.89 -0.88", "O4 | -0.21 1.40 -0.84 | -0.11 0.01 -0.04 | 0.62 0.00 | -1.12 -1.67", "O5 | 1.60 3.42 0.85 | 0.02 0.07 0.03 | 0.00 0.00 | -1.69 -1.69", "O6 | -2.75 -2.94 -0.69 | 0.09 0.07 -0.02 | 0.00 0.00 | -1.68 -1.68", "O7 | 2.75 0.83 2.32 | 0.03 -0.04 0.04 | 0.00 0.00 | -1.67 -1.67", "O8 | -3.06 0.18 0.44 | 0.05 -0.06 0.08 | 0.00 0.00 | -1.68 -1.68", "O9 | -2.10 0.90 -2.67 | 0.00 0.06 -0.10 | 0.01 0.00 | -1.67 -1.68", "O10 | -0.20 2.72 -3.02 | -0.03 0.03 -0.14 | 0.05 0.00 | -1.64 -1.68"]}, "curves_in_HSE06": {"columns": "x | Q in u½Å | the cell's energy in eV above its own minimum, of Mg_Si–Na_i(+2) | of Mg_Si–Na_i(+1). Brackets mark a point that the curve leaves out, as one charge's electrons are changing their state there or before it, and a dash one that wasn't obtained.", "points": ["-1.43 | -6.80 | 2.628 | 7.975", "-1.08 | -5.16 | 1.423 | 5.780", "-0.74 | -3.51 | 0.621 | 3.978", "-0.38 | -1.82 | 0.158 | 2.518", "0.00 | 0.00 | 0.000 | 1.336", "0.25 | 1.19 | 0.061 | 0.763", "0.50 | 2.38 | 0.236 | 0.346", "0.75 | 3.57 | 0.506 | 0.089", "1.00 | 4.76 | (0.841) | 0.000", "1.32 | 6.27 | (1.298) | 0.153", "1.62 | 7.71 | (1.825) | 0.619", "1.91 | 9.12 | – | 1.425", "2.20 | 10.50 | – | 2.635"]}, "repeats": {"HSE06_in_72_sites_at_one_k_point": {"note": "An atom ended 0.6 Å from its start. A relaxation energy is a rough one, from an extended curve.", "level_above_valence_band_eV": 0.52, "distance_u½Å": 3.98, "relaxation_energies_eV": [1.31, 1.66], "barriers_eV": {"electron": "over 2.5", "hole": 0.14}}, "HSE06_in_288_sites_at_one_k_point": {"note": "An atom ended 0.4 Å from its start. A relaxation energy is a rough one, from an extended curve.", "level_above_valence_band_eV": 0.44, "distance_u½Å": 4.23, "relaxation_energies_eV": [1.23, 1.64], "barriers_eV": {"electron": "over 2.5", "hole": 0.16}, "cross_sections_at_300_K_cm²": {"electron": "under 1e-24", "hole": "under 1e-24"}}}, "host_crystal": {"primitive_cell_Å": ["4.9192 0.0000 0.0000", "-2.4596 4.2602 0.0000", "0.0000 0.0000 5.4160"], "supercell_matrix": [[-2, 1, 0], [-2, -3, 0], [2, 1, 2]], "nearest_image_Å": 13, "means_over_directions_in_r²SCAN": {"optical_permittivity": 2.4, "static_permittivity": 4.5, "mean_longitudinal_optical_phonon_meV": 124}, "masses_of_one_band_and_valley_in_HSE06": {"electron": {"density_of_states": 0.49, "harmonic_mean": 0.49}, "hole": {"density_of_states": 4.2, "harmonic_mean": 3.0}}}, "notes_on_the_results": {"notes_with_values_in_HSE06_unless_they_name_another_method": ["In Mg_Si–Na_i(+2), Mg has left its site.", "In Mg_Si–Na_i(+1), Mg has left its site.", "In DD-r²SCAN and HISS an atom ended over 0.25 Å from its start, so the values are for another structure than HSE06's.", "In DD-r²SCAN and HISS an atom moves by over 0.6 Å, so one straight vibration describes the change only roughly.", "In r²SCAN the level lies outside the gap, so one of the two charges would give up its carrier to a band.", "A level that involves a strongly relaxed state can depend on the cell. "]}, "run_times": ["HSE06 relaxation and search for lower electronic states in our DFT code, 3 runs (145 atoms): 22 to 30 s each on one H100.", "HSE06 in our DFT code: both charges' relaxations, the points of both curves, and the searches for lower electronic states, 3 runs (73 to 289 atoms): 105 to 365 s each on one H100.", "HSE06 relaxation of the perfect supercell, and band edges in the primitive cell, in our DFT code, 3 runs (72 to 288 atoms): 14 to 18 s each on one H200.", "HSE06 electron–phonon couplings with the band edges in our DFT code, 2 runs (145 to 289 atoms): 106 to 378 s each on one H100.", "DD-r²SCAN in our DFT code: both charges' relaxations, the points of both curves, and the searches for lower electronic states (145 atoms): 268 s on one H100.", "DD-r²SCAN relaxation of the perfect supercell, and band edges in the primitive cell, in our DFT code (144 atoms): 14 s on one H200.", "HISS in our DFT code: both charges' relaxations, the points of both curves, and the searches for lower electronic states (145 atoms): 302 s on one H100.", "HISS relaxation of the perfect supercell, and band edges in the primitive cell, in our DFT code (144 atoms): 24 s on one H200.", "r²SCAN in our DFT code: both charges' relaxations, the points of both curves, and the searches for lower electronic states (145 atoms): 595 s on 32 vCPUs (Intel Xeon 6975P-C).", "r²SCAN relaxation of the perfect supercell, and band edges in the primitive cell, in our DFT code (144 atoms): 10 s on 32 vCPUs (AMD EPYC).", "two points in the RPA on HSE06's orbitals in our DFT code, in the small cell, 2 runs (73 atoms): 121 to 230 s each on one H100."]}